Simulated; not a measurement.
{"formula": "Pd5Pt2Al", "space_group": "Pbam", "property": "relaxed structure and formation energy", "method": {"name": "r²SCAN", "program": "dft", "known_error": "On alloys and other crystals with few anions or none in our tests, it missed measured formation enthalpies by 0.05 eV per atom and volumes by 1.5% on average. Its competing phases and elements may have used any of our builds. Put on one zero, their energies agreed within 0.13 meV per atom in nine of ten, but about one magnetic run in fifty ended in another state."}, "notes": ["A learned potential took the relaxation's first steps, and DFT finished it. No distortion of lower symmetry was looked for, except any that an order of spins or orbitals brings, so the crystal may be unstable against one.", "The values with spin–orbit coupling rest on a further run, with no atom moved. All the others leave it out.", "The hull is built from a list of measured and predicted phases of these elements, in the same method. Most of those were relaxed by a learned potential and then loosely by DFT, which in a few left the potential's cell as it was.", "In our tests the cohesive energies of 22 transition metals missed by 0.4 eV per atom on average, and a compound carries its elements' errors in proportion.", "The states at the Fermi level are averaged over about 0.1 eV.", "A label such as Pd1 counts that element's sites, in the structure's order.", "The formation energy is relative to fcc Pd (ferromagnetic in r²SCAN, unlike the real metal; the moments lower that metal by about 10 meV per Pd atom), fcc Pt and fcc Al.", "Our list of phases has no other structure of this formula, so none was compared."], "values": {"formation_energy_eV_per_atom": -0.36, "energy_above_hull_meV_per_atom": 7, "cohesive_energy_eV_per_atom": 4.79, "band_gap_eV": 0.0, "states_at_fermi_level_per_eV_per_atom": 1.1, "unenhanced_sommerfeld_coefficient_mJ_per_K2_per_mol_of_atoms": 2.6, "density_g_per_cm3": 13.34, "volume_Å3_per_atom": 14.77, "magnetic_order": "none", "formation_energy_with_spin_orbit_eV_per_atom": -0.356, "band_gap_with_spin_orbit_eV": 0.0, "states_at_fermi_level_with_spin_orbit_per_eV_per_atom": 1.02, "dimensions_of_bonding": 3, "is_polar": false, "nearest_neighbours_Å": {"Pd–Al": 2.68, "Pd–Pt": 2.7}, "neighbours": {"Pd1": "2 Al at 2.74 Å, 4 Pt at 2.75 Å and 6 Pd (4 at 2.76 and 2 at 2.81 Å) [cuboctahedron]", "Pd2": "1 Al at 2.68 Å, 7 Pd at 2.73 to 2.81 Å and 4 Pt (2 at 2.73 and 2 at 2.83 Å) [cuboctahedron]", "Pd3": "4 Pt at 2.70 to 2.79 Å, 6 Pd (2 at 2.73, 2 at 2.76 and 2 at 2.80 Å) and 2 Al at 2.75 Å [cuboctahedron]", "Pt": "10 Pd at 2.70 to 2.83 Å and 2 Al at 2.73 Å [cuboctahedron]", "Al": "8 Pd (2 at 2.68, 2 at 2.74 and 4 at 2.75 Å) and 4 Pt at 2.73 Å [cuboctahedron]"}, "shortest_distances_of_other_pairs_Å": {"Pt–Pt": 3.79, "Al–Al": 3.92}, "lowest_mixture_of_other_formulas": [{"formula": "Pd5Al", "space_group": "Pnma", "share_of_atoms": 0.5, "formation_energy_eV_per_atom": -0.463, "structure_is_from": "the Materials Project"}, {"formula": "Pd2Pt5Al", "space_group": "I4/mmm", "share_of_atoms": 0.333, "formation_energy_eV_per_atom": -0.395, "structure_is_by_analogy": true}, {"formula": "Pd3Pt", "space_group": "Cmmm", "share_of_atoms": 0.167, "formation_energy_eV_per_atom": -0.026, "structure_is_by_analogy": true}], "energy_above_that_mixture_meV_per_atom": 7}, "structure": {"cell": {"a": 5.486, "b": 10.979, "c": 3.923}, "sites": [["Pd", "2a", 0, 0, 0], ["Pd", "4g", -0.0012, 0.2558, 0], ["Pd", "4h", 0.2513, 0.8756, 0.5], ["Pt", "4h", 0.2453, 0.6212, 0.5], ["Al", "2c", 0, 0.5, 0]], "relaxed_in": "r²SCAN", "before_relaxation": {"source": "a calculated one from the Alexandria database", "space_group": "Pbam", "cell": {"a": 5.574, "b": 11.155, "c": 3.908}, "sites": [["Pd", "2a", 0, 0, 0], ["Pd", "4g", 0.0011, 0.2563, 0], ["Pd", "4h", 0.2497, 0.876, 0.5], ["Pt", "4h", 0.244, 0.6214, 0.5], ["Al", "2c", 0, 0.5, 0]]}}, "notes_on_the_results": {"notes": ["The relaxed crystal is itself among the listed phases, one from Alexandria.", "No lower state came from starting with parallel or opposed spins. The first, coarse run had moments, which died in the relaxation."]}, "run_times": {"relaxation_and_ground_state": ["The learned potential PET-MAD, first guess at the structure, which DFT may not use (16 atoms): 17 s on 4 vCPUs (Intel Xeon).", "r²SCAN single point, 2 runs (16 atoms): 18 s (140 k-points, light settings) and 68 s (32 k-points, spin-polarised) on 4 vCPUs (Intel Xeon).", "r²SCAN single point, 19 runs (16 atoms): from 9 s to 29 s (both of those: 140 k-points, spin-polarised, light settings) on 16 vCPUs, summing to 4.4 min.", "r²SCAN relaxation, 2 runs (16 atoms, 180 k-points, spin-polarised, 5 steps): 29 to 51 s each on 16 vCPUs (AMD EPYC).", "r²SCAN single point with band energies (16 atoms, 180 k-points, bands at 179 k-points): 33 s on 16 vCPUs (AMD EPYC).", "r²SCAN single point with density of states (16 atoms, 108 k-points, 864-point k-mesh for the density of states): 20 s on 16 vCPUs (AMD EPYC).", "r²SCAN+SOC single point with density of states (16 atoms, 108 k-points, 864-point k-mesh for the density of states): 70 s on 16 vCPUs (AMD EPYC).", "Together these used 2.2 vCPU-hours."]}}